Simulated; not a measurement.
{"fragment": "SiH3N(CH3)2", "formula": "SiC2H9N", "covered_by": "(CH3)3CN*, 4 in the cell, or 2.4 a nm²", "face": "tetragonal MoSi₂(112)", "about": "Part of a network of reactions for the thermal atomic layer deposition of MoSi2 on itself. The slab was cut from the crystal at rev-vdW-DF2's lattice (a = 3.215, c = 7.867 Å), and is 8.3 Å thick, with its lowest 57% of atoms held and Si outermost. In rev-vdW-DF2 it had the lowest surface energy of 19 endings of 9 low-index faces that aren't polar, each in its smallest cell, at chemical potentials midway between those of the film's equilibria with its two neighbouring solids. In rev-vdW-DF2's tests of this slab with Cl, CO and an adatom, a finer k-mesh than the energies' moved an energy of adsorption by up to 0.02 eV (1.8%), a wider cell (where the site was the same) by 0.03 eV (2.3%), and more held layers by 0.09 eV (7.4%), where the percentages are of those energies' mean size. Its outer atoms shift off their symmetric places, in patterns that lie within 0.02 eV a cell of one another. The film is taken to be this form of the crystal, though it may grow in another, or be amorphous.", "method": "Plane-wave PAW DFT in our DFT code. rev-vdW-DF2 made the structures and vibrations, from starts that learned potentials proposed, and r²SCAN+rVV10, optB88-vdW and RPBE are single points on those structures. optB88-vdW is close kin to rev-vdW-DF2, so their agreement shows little. RPBE has no dispersion, so it binds large fragments too weakly, to the slab and to each other. A star marks what is adsorbed. Energies are electronic, with no zero-point energy unless they say so. PET-MAD ran with D3 dispersion. The slab is Mo32Si80, with its lowest 64 atoms held, in a cell of 1.65 nm² by 30 Å, with a dipole correction. Its k-mesh is 2×2 shifted for structures and 2×2 shifted for energies, which are extrapolated from a Gaussian smearing of 0.2 eV. Each energy had a search for lower electronic states. rev-vdW-DF2's also tested for a magnet, and the other methods have spin only where it found one. In a bond or a structure the slab's atoms are marked (s) and the layer's (l), and z is from the slab's highest atom under the layer alone. Atoms count as bonded within 1.22 times the sum of their covalent radii plus 0.1 Å, and hollows of different stacking aren't told apart. Wavenumbers are with the slab held still, so by the reduced mass the stretch of a bond to one of its atoms is too low, by up to about half where that atom is much the lighter. The layer is held still too, so the stretch of a heavy atom's bond to one of its light atoms can be several times too low. The layer's copies are spectators, and whatever the equation names is added to them. Every structure has that same count, which stay whole on the slab but are arranged anew, and its energy is taken against the layer alone, as its own search arranged it, which needn't be the lowest way. What is added can squeeze the spectators into the rest of a small cell, which can cost more than on a wide face at this coverage. Only a metal atom that is added, bare or in a complex, may bond to spectators, and not if one of its ligands is their like. Any other bond to one counts as another species, and so as another step. Whether such a layer would form, or last at a process's temperature, isn't tested here.", "the_layer_alone_in_rev-vdW-DF2": {"copies_by_their_bonds": {"N to 1 Mo and 2 Si": 4}}, "known_errors": ["Against 9 binding energies of H, O and small molecules on Ru, Rh and Ir, derived from measurements, the mean absolute error was 0.33 eV (29% of the mean size) in rev-vdW-DF2, 0.49 (43%) in r²SCAN+rVV10, 0.33 (29%) in optB88-vdW and 0.29 (25%) in RPBE. In rev-vdW-DF2, all of them were too strong. RPBE's error is mostly that of NH₃ and two alkanes, which it binds too weakly or not at all. In rev-vdW-DF2, 7 differences between them of over 0.2 eV (0.61 on average) were 25% off, and 100% had the right sign. So rev-vdW-DF2 missed our pass mark (0.2 eV and 25%, with differences under 50% off and 85% right in sign). Trends between faces are barely tested. No measured case had a halogen, a precursor or a large ligand, or was on Mo or a compound.", "That check is of clean faces. Among spectators only two values were checked, water's binding among O on Ru and CO's barrier to burning among O on Rh (with 0.44 of a layer, against the measured 0.5), and the mean absolute error was 0.18 eV (20% of the mean size) in rev-vdW-DF2, 0.33 (37%) in r²SCAN+rVV10, 0.18 (21%) in optB88-vdW and 0.27 (30%) in RPBE. These are too few for a pass.", "A lower arrangement may exist. A fragment that is no step's reactant has seldom had such a start.", "Of 161 random states and tops on covered faces, a search twice as long from another seed found one lower by over 0.1 eV for 29 (18%), by 1.12 eV at most, and only a higher one for 25. It found one for 1 of the 2 that had none.", "In 14 random cases with no spin in the narrower cells, VASP's r²SCAN+rVV10 gave the saddles' heights over their two ends within 0.008 eV of this program's on average (1.0% of their mean size), and 0.04 eV at worst."], "search": "The learned potential PET-MAD relaxed 56 starts, and then 32 changes to the lowest. The starts brought the free molecule down onto the layer or into a hole in it, or took its poses from the clean face, so a lower form may lie behind a barrier. Some were set aside, as it bonded to a spectator (2 starts). Another learned potential relaxed the lowest again. DFT relaxed 4 of the proposed structures.", "reaction": "SiH3N(CH3)2(g) → SiH3N(CH3)2*", "its_energy_eV": {"covered": {"rev-vdW-DF2": -0.38, "r²SCAN+rVV10": -0.39, "optB88-vdW": -0.52, "RPBE": 0.24, "range": "0.76 eV, 199% of their mean size (0.14 eV without RPBE)", "signs": "differ, but only by RPBE's"}, "clean": {"rev-vdW-DF2": -1.28, "r²SCAN+rVV10": -1.38, "optB88-vdW": -1.3, "RPBE": -0.22}}, "rise_from_the_clean_face_eV": {"rev-vdW-DF2": 0.9, "r²SCAN+rVV10": 0.99, "optB88-vdW": 0.79, "RPBE": 0.46, "range": "0.53 eV, 68% of their mean size (0.20 eV without RPBE)", "signs": "agree"}, "in_rev-vdW-DF2": {"bonded": "it lies clear of the slab", "bonded_on_the_clean_face": "N to 1 Si", "bonds_to_the_slab_Å": "none, and the nearest contact is 3.27 Å", "own_bonds_Å": {"C1–N5": 1.45, "N5–C6": 1.46, "N5–Si10": 1.73, "Si10–H11": 1.5, "Si10–H12": 1.49, "Si10–H13": 1.49}, "bader_charge_e": -0.0, "bader_charges_e": {"C1": 0.35, "N5": -1.44, "C6": 0.34, "Si10": 2.76}, "work_function_eV": {"the_layer_alone": 3.35, "with_it": 3.43}, "wavenumbers_cm-1": "34 36 46 57 65 71 145 173 232 251 270 355 657 671 698 894 941 947 987 1051 1085 1130 1170 1266 1395 1418 1422 1431 1449 1471 2081 2158 2168 2848 2851 2920 2929 3001 3010", "to_the_nearest_spectators_Å": ["H9–H(l) 2.15", "H4–H(l) 2.43", "H8–H(l) 2.71"], "structure_Å": "C1 0.00 0.00 5.81; H2 0.60 -0.43 6.63; H3 -0.96 0.35 6.24; H4 -0.23 -0.81 5.10; N5 0.74 1.06 5.14; C6 0.01 1.64 4.03; H7 -0.23 0.87 3.27; H8 -0.96 2.10 4.34; H9 0.61 2.42 3.53; Si10 1.87 2.03 6.02; H11 1.25 3.07 6.91; H12 2.67 1.11 6.89; H13 2.73 2.74 5.04; H(l) 1.55 4.00 2.43; H(l) -2.11 -1.53 3.73; H(l) -2.29 3.60 2.52"}, "notes": ["Some of the clean face's values are from a cell of another width.", "SiH3N(CH3)2* is bound differently on the clean face (N to 1 Si), so the two faces' values are of unlike states."], "run_times": ["a search for a fragment's layers with the learned potential PET-MAD (224 atoms): 6,146 s on 16 vCPUs (AMD EPYC).", "anneals by molecular dynamics, and relaxations with a learned potential, and not DFT (168 atoms): 145 s on one shared H100.", "relaxations with a learned potential, and not DFT, 2 runs (168 to 181 atoms): 2 s each on one shared H100.", "rev-vdW-DF2 relaxation of a slab in our DFT code, 6 runs (168 to 181 atoms): 158 to 510 s each on 16 vCPUs (AMD EPYC, Intel Xeon).", "rev-vdW-DF2 single point on a slab in our DFT code, with a search for lower electronic states, 4 runs (168 to 181 atoms): 95 to 639 s each on 16 vCPUs (AMD EPYC, Intel Xeon).", "a search for a fragment's poses with the learned potential PET-MAD (125 atoms): 929 s on 16 vCPUs (AMD EPYC).", "a search for a fragment's poses among spectators with the learned potential PET-MAD (181 atoms): 1,525 s on 16 vCPUs (Intel Xeon).", "r²SCAN+rVV10 single point on a slab in our DFT code, with a search for lower electronic states, 2 runs (168 to 181 atoms): 162 to 254 s each on 16 vCPUs (AMD EPYC).", "optB88-vdW single point on a slab in our DFT code, with a search for lower electronic states, 2 runs (168 to 181 atoms): 49 to 116 s each on 16 vCPUs (AMD EPYC, Intel Xeon).", "RPBE single point on a slab in our DFT code, with a search for lower electronic states, 2 runs (168 to 181 atoms): 41 to 81 s each on 16 vCPUs (AMD EPYC, Intel Xeon).", "rev-vdW-DF2 force constants of an adsorbate by finite differences in our DFT code, 3 runs (181 atoms): 765 to 1,281 s each on 16 vCPUs (Intel Xeon)."]}